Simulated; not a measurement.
{"formula": "Ta4AlC3", "space_group": "P6_3/mmc", "property": "relaxed structure and ground state", "method": {"name": "PBE", "program": "dft", "in_general": "The crystal is relaxed with density functional theory in a plane-wave PAW code, using PBE, a GGA functional, with spin. DFT starts from a learned potential's guess (PET-MAD or PET-OMat) where that lies near the starting structure, and from the starting structure too where the guess goes far. A few collinear magnetic orders are tried wherever a moment survives, and the relaxation keeps the starting symmetry unless such an order lowers it. All this is at 0 K, for perfectly ordered crystals, without zero-point energy, spin–orbit coupling, a Hubbard U or long-range dispersion forces.", "caveats": ["Two forms have this group. This is α, of the Ti₄AlN₃ type, and β is calculated apart."]}, "values": {"volume_Å3_per_atom": 12.92, "density_g_per_cm3": 12.64, "formation_energy_eV_per_atom": -0.586, "band_gap_eV": 0.0, "magnetic_order": "none"}, "structure": {"cell": {"a": 3.138, "c": 24.243}, "sites": [["Ta", "4e", 0, 0, 0.1573], ["Ta", "4f", "1/3", "2/3", 0.0552], ["Al", "2c", "1/3", "2/3", 0.25], ["C", "2a", 0, 0, 0], ["C", "4f", "1/3", "2/3", 0.6079]], "relaxed_in": "PBE", "starting_structure": "a measured one from the Crystallography Open Database", "before_relaxation": {"space_group": "P6_3/mmc", "cell": {"a": 3.112, "c": 24.111}, "sites": [["Ta", "4e", 0, 0, 0.158], ["Ta", "4f", "1/3", "2/3", 0.0548], ["Al", "2c", "1/3", "2/3", 0.25], ["C", "2a", 0, 0, 0], ["C", "4f", "1/3", "2/3", 0.6079]]}}, "measured": ["Measured at an unlisted temperature: a = 3.112 Å and c = 24.111 Å (Etzkorn et al., Inorganic Chemistry, 2007; COD 4307746). The relaxed volume is 2.2% larger. In the measured cell, the relaxed fractional coordinates put every atom within 0.02 Å of its measured place."], "notes_on_the_results": {"notes": ["Relaxed Ta₄AlC₃: space group P6_3/mmc, 16 atoms in the primitive cell, 12.92 Å³ per atom, 12.64 g/cm³", "Neighbours: Ta1 has 3 C at 2.17 Å, 3 Al at 2.89 Å and 9 Ta (3 at 3.07 and 6 at 3.14 Å). Ta2 has 6 C (3 at 2.22 and 3 at 2.25 Å) and 12 Ta (3 at 3.07, 6 at 3.14 and 3 at 3.23 Å) [TaC₆ octahedron]. Al has 6 Ta at 2.89 Å and 6 Al at 3.14 Å [anticuboctahedron]. C1 has 6 Ta at 2.25 Å. C2 has 6 Ta (3 at 2.17 and 3 at 2.22 Å).", "Formation energy: −0.586 eV per atom, from bcc Ta (space group Im-3m), fcc Al (space group Fm-3m) and graphite (space group P6_3/mmc).", "Magnetism: no moments. No lower state came from starting with parallel spins.", "Band gap (PBE): none, so it is a metal. The density of states at the Fermi level, averaged over about 0.1 eV, is 0.35 per eV per atom."]}, "run_times": {"this_calculation": ["PBE single point, 5 runs (16 atoms): from 3 s (242 k-points, light settings) to 14 s (242 k-points, spin-polarised, light settings) on 4 vCPUs (AMD EPYC), summing to 40 s.", "PBE relaxation (16 atoms, 288 k-points, 6 steps): 10 s on 16 vCPUs (AMD EPYC).", "PBE single point with band energies (16 atoms, 294 k-points, bands at 116 k-points): 12 s on 16 vCPUs (Intel Xeon).", "Together these used 8.5 vCPU-minutes."]}}